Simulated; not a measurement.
{"formula": "CaTe", "space_group": "Fm-3m", "property": "the elastic constants, and the bulk, shear and Young's moduli, in a hybrid", "method": {"name": "small strains in a hybrid, starting from the crystal as relaxed in B3LYP", "program": "dft", "run_in": "B3LYP", "as_run": ["The DFT code strained the relaxed crystal in B3LYP. Its stresses are corrected for a coarse k-mesh by runs of r²SCAN."], "in_general": "The crystal is strained slightly along each independent direction, in the hybrid that relaxed it and its own magnetic order. Each cell's atoms are relaxed on a coarse k-mesh, and r²SCAN's change of stress on a fine one corrects for that, except in a magnetic or correlated insulator, or where a strain nearly closes r²SCAN's gap. The moduli are Hill's means at 0 K. The DFT code relaxes the crystal and each strained cell's atoms, and gives the stresses. Our own scripts combine them and fit the constants."}, "notes": ["The DFT code strained the relaxed crystal in B3LYP. Its stresses are corrected for a coarse k-mesh by runs of r²SCAN."], "values": {"bulk_modulus_in_GPa": 36, "shear_modulus_in_GPa": 24, "Young's_modulus_in_GPa": 59}, "structure": {"cell": {"a": 6.464}, "sites": [["Ca", "4a", 0, 0, 0], ["Te", "4b", 0.5, 0.5, 0.5]], "relaxed_in": "B3LYP", "starting_structure": "a measured one from the Crystallography Open Database"}, "notes_on_the_results": {"notes": ["Elastic constants in GPa (atoms relaxed under strains of about 1%): C₁₁ = 76.7, C₁₂ = 16.1, C₄₄ = 20.8.", "A polycrystal, by Hill's mean: bulk modulus 36.3 GPa, shear modulus 24.2 GPa, Young's modulus 59.4 GPa, Poisson's ratio 0.23.", "Held at the hybrid's lattice and not its own, and with its atoms relaxed, r²SCAN gives a bulk modulus of 34.0 GPa and a shear modulus of 24.2 GPa."]}, "run_times": {"this_calculation": ["r²SCAN relaxation in a fixed cell for the elastic constants, 3 runs (2 atoms, 7×7×7 k-mesh, 1 step): 2 to 3 s each on 4 vCPUs (AMD EPYC), summing to 8 s.", "B3LYP relaxation in a fixed cell for the elastic constants, 2 runs (2 atoms, 4×4×4 k-mesh, 1 step): 3 s each on 16 vCPUs (AMD EPYC).", "r²SCAN single point for the elastic constants, 4 runs (2 atoms): from 1 s (4×4×4 k-mesh) to 2 s (7×7×7 k-mesh) on 4 vCPUs (AMD EPYC), summing to 6 s.", "Together these used 2.5 vCPU-minutes."]}}